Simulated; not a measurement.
{"formula": "PaNpO4", "space_group": "R-3m", "property": "orbital make-up of the electronic states", "method": {"name": "r²SCAN+U (U = 1 eV on Np), with Löwdin's projections of the states", "program": "dft", "known_error": "We haven't tested it with a U on an f shell, and without a U another choice of orbitals often changes a share by 10 to 60% of itself, and typically moves a centre by 0.1 eV, or by 0.3 for an early metal's d and 0.7 for a metal's p."}, "notes": ["The DFT code projects the states on free atoms' orbitals, made orthogonal by Löwdin's method, and our own script averages over energy, so counts and shares are approximate.", "A shell's centre is the mean energy of the middle 80% of its filled states, over all its element's atoms, and its marks are the means around their 10% and 90% points. Its count includes its share of the bonds, so a formally empty shell has one too.", "What a shell has below the lowest energy that is counted, as in the 2s bands of N, O and F, is left out, so its count can be short.", "Energies are from the valence-band top, and states are counted down to −12 eV. A shell may have gaps between its marks, so its centre is a mean and needn't be a level. Weight in a distant band can pull a mark far out, and the centre too.", "The U lowers the filled states of the shell that it acts on and raises the empty ones, so these figures depend on its size.", "In reality the 5f states of Pa and Np are much changed by spin–orbit coupling and by correlation, which are left out, so their figures are only a rough guide.", "The shares of the highest filled and the lowest empty state are means over any states that are degenerate with them. Those within 0.3 eV can differ, since a flatter band nearby can outweigh that state.", "The rest of the states lies in shells that aren't named, such as most elements' outer s, or in no orbital, as between the atoms. Most metals' empty p shells aren't projected on, so their neighbours' counts and shares take in part of that weight.", "The d shells of Pa and Np are wide enough to take in part of the neighbours' states, so their weight in the filled states can be too high.", "The remaining notes are on the crystal's structure and ground state.", "Few compounds of Pa have been made, so a missing competing phase is likelier than usual.", "The ground state's moments on neptunium are the spins alone, without the orbital moments that spin–orbit coupling brings. The real moments on neptunium, and their order, may be quite different, or they may vanish.", "The ground state's two gaps alone don't show whether spin–orbit coupling has inverted the bands.", "With spin–orbit coupling a gap in r²SCAN+U is usually too narrow, unless the bands are inverted, so it needn't be nearer the real one than the gap without.", "r²SCAN+U can choose the wrong magnetic order, or give one to a crystal that really has none."], "caution": "The crystal's structure or ground state is in some doubt; see the notes after the results.", "values": {"filled_shells": {"Pa 6d": {"electrons_per_atom": 1.5, "centre_eV": -6.07, "lower_mark_eV": -7.0, "upper_mark_eV": -4.4}, "Pa 5f": {"electrons_per_atom": 1.5, "centre_eV": -4.41, "lower_mark_eV": -5.9, "upper_mark_eV": -2.2}, "Np 6d": {"electrons_per_atom": 1.1, "centre_eV": -5.43, "lower_mark_eV": -6.6, "upper_mark_eV": -4.0}, "Np 5f": {"electrons_per_atom": 4.2, "centre_eV": -0.38, "lower_mark_eV": -2.8, "upper_mark_eV": -0.1}, "O 2p": {"electrons_per_atom": 4.6, "centre_eV": -4.86, "lower_mark_eV": -6.5, "upper_mark_eV": -3.6}}, "shares_within_0.3_eV_of_the_valence_band_top_percent": {"Np 5f": 91, "O 2p": 4, "Pa 5f": 4, "Pa 6d": 1}, "shares_within_0.3_eV_of_the_conduction_band_bottom_percent": {"Pa 5f": 92, "O 2p": 3, "Np 5f": 2, "Np 6d": 1, "Pa 6d": 1, "the rest": 1}, "shares_of_the_highest_filled_state_percent": {"Np 5f": 93, "O 2p": 6, "Pa 5f": 1, "Pa 6d": 1}, "shares_of_the_lowest_empty_state_percent": {"Pa 5f": 88, "Np 6d": 6, "O 2p": 5, "the rest": 1}}, "structure": {"cell": {"a": 3.915, "c": 18.74}, "sites": [["Pa", "3a", 0, 0, 0], ["Np", "3b", 0, 0, 0.5], ["O", "6c", 0, 0, 0.1166], ["O", "6c", 0, 0, 0.3674]], "relaxed_in": "r²SCAN+U (U = 1 eV on Np)", "starting_structure": "a calculated one from the Alexandria database"}, "ground_state": {"method": "r²SCAN+U", "program": "dft", "energy_above_hull_meV_per_atom": 0, "magnetic_order": "antiferromagnetic"}, "notes_on_the_results": {"notes": ["The remaining notes are on the crystal's structure and ground state.", "The electrons with a U may settle in several states, and this is the lowest that a search found in this cell."]}, "run_times": {"this_property": ["r²SCAN+U single point with density of states (12 atoms, 320 k-points, 2,025-point k-mesh for the density of states, spin-polarised): 65 s on 16 vCPUs (Intel Xeon)."]}}